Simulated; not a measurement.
{"material": "amorphous Ga₀.₇Si₀.₃O₁.₆₅ on InGaAs₂", "family": "amorphous insulators on silicon, germanium and other cubic channels", "design": {"channel": "InGaAs2", "host": "Ga", "guest": "Si", "share": 0.3, "nitrogen": 0}, "what": "one cell of amorphous Ga₀.₇Si₀.₃O₁.₆₅", "formula": "Ga32O76Si14", "method": "Quenched from the melt with the learned potential PET-MAD, which also gave the vibrations, and relaxed with its cell in r²SCAN (our DFT code). The gap with vibrations is from one snapshot, so its difference from the gap at rest is noisy. A gap is at Γ. It passes over one filled level for every 20 anions, and up to as many empty ones that are spread over fewer than ten atoms. The optical permittivity is from r²SCAN in VASP.", "check_against_measurements": {"summary": "This method failed its check, against internal photoemission from one group on 12 channels and photoemission from seven groups on silicon. Between channels, a change in the insulator's conduction edge over the channel's valence edge was 0.68 eV off (root mean square), where 0.5 was allowed and predicting no change gives 0.70. A change of insulator was 0.69 eV off for electrons, against 0.64, and 0.87 for holes, against 0.92. Without silica, both were about twice as far off as predicting no change. Against internal photoemission, the conduction edges of insulators other than silica lay 0.5 eV too low on silicon, on average, and 0.5 eV too high on germanium. Barriers for holes were 0.7 eV too high on average, and Al₂O₃'s and HfO₂'s on silicon 0.9 to 2.3 eV too high. Nine of the alloy channels weren't compared, SiGe among them. The channel's gap, which the barrier for electrons subtracts, is unchecked, as are the density, the permittivity and the bonds.", "properties": {}}, "caveats": ["By our own rule, a cell is partly crystallised if its cations' strongest Bragg peak is over half a perfect crystal's. Glassy ones have 0.15 to 0.4 of it, and some lie between.", "The hybrid's gaps of these glasses can miss those of real films by about 2 eV either way. Silica's is 9.9 eV against a measured 8.9 (Afanas'ev and Stesmans, 2000)."], "quench_ps": 14.4, "partly_crystallised": false, "density_g_cm3": 3.901, "optical_permittivity_zz": 2.85, "gap_ev": {"r2scan": 3.115, "hse06": 4.301, "dielectric_dependent_pbe0": 6.091, "dielectric_dependent_pbe0_with_vibrations": 5.756}, "cations": {"Ga": {"anions_around": 4.188, "median_bond_angstrom": 1.871}, "Si": {"anions_around": 4.0, "median_bond_angstrom": 1.619}}, "largest_force_left_ev_angstrom": 0.035, "structure_from_learned_potential": {"lattice_angstrom": [[11.812, 0.0, 0.0], [0.0, 11.812, 0.0], [0.0, 0.0, 11.812]], "sites_fractional": [["O", 0.5391, 0.3494, 0.0327], ["O", 0.2991, 0.7034, 0.9372], ["O", 0.4764, 0.7857, 0.3411], ["O", 0.8601, 0.5631, 0.3501], ["Ga", 0.2985, 0.5408, 0.9733], ["O", 0.0166, 0.7758, 0.9873], ["O", 0.731, 0.4547, 0.0226], ["Ga", 0.7976, 0.0596, 0.9803], ["Ga", 0.5655, 0.2102, 0.9747], ["Si", 0.7695, 0.0028, 0.3932], ["O", 0.5891, 0.2624, 0.4838], ["O", 0.1797, 0.3811, 0.2872], ["O", 0.0669, 0.9611, 0.5631], ["Ga", 0.7952, 0.8912, 0.7429], ["O", 0.2334, 0.1624, 0.2683], ["Ga", 0.0559, 0.114, 0.9042], ["O", 0.0152, 0.686, 0.2522], ["Si", 0.3771, 0.8103, 0.9797], ["O", 0.2863, 0.9304, 0.6195], ["Ga", 0.2445, 0.6444, 0.7827], ["O", 0.6502, 0.8299, 0.7381], ["O", 0.8566, 0.9388, 0.0707], ["O", 0.2169, 0.3596, 0.683], ["Ga", 0.9093, 0.5701, 0.4936], ["O", 0.5524, 0.5762, 0.0686], ["O", 0.3764, 0.7412, 0.721], ["Ga", 0.5861, 0.8196, 0.4492], ["O", 0.7348, 0.7525, 0.9992], ["O", 0.8348, 0.3177, 0.1756], ["O", 0.0029, 0.4421, 0.5104], ["Ga", 0.4925, 0.2274, 0.3725], ["Ga", 0.2104, 0.2154, 0.7269], ["O", 0.3827, 0.002, 0.2383], ["O", 0.2291, 0.7378, 0.2722], ["Ga", 0.0701, 0.4058, 0.8737], ["Ga", 0.7279, 0.3113, 0.2779], ["O", 0.396, 0.1254, 0.4206], ["O", 0.1008, 0.2528, 0.8505], ["Ga", 0.3431, 0.7044, 0.3636], ["O", 0.5384, 0.356, 0.7322], ["Si", 0.8584, 0.4952, 0.0131], ["O", 0.0856, 0.7918, 0.4335], ["O", 0.7408, 0.4069, 0.8031], ["O", 0.0733, 0.8958, 0.2241], ["Si", 0.198, 0.0086, 0.5461], ["O", 0.6432, 0.9468, 0.3944], ["Si", 0.3094, 0.0689, 0.3316], ["O", 0.8619, 0.9456, 0.6191], ["Ga", 0.9693, 0.0665, 0.6359], ["O", 0.9619, 0.699, 0.5706], ["Ga", 0.879, 0.7278, 0.9373], ["Ga", 0.9433, 0.2658, 0.089], ["O", 0.9534, 0.3972, 0.988], ["O", 0.9597, 0.2111, 0.597], ["O", 0.633, 0.4382, 0.2242], ["O", 0.441, 0.1221, 0.9803], ["Ga", 0.1064, 0.4463, 0.6303], ["Ga", 0.1253, 0.7185, 0.58], ["O", 0.2919, 0.7372, 0.5128], ["O", 0.7307, 0.2556, 0.6464], ["O", 0.7851, 0.5445, 0.602], ["O", 0.6768, 0.1229, 0.053], ["O", 0.9912, 0.4528, 0.7428], ["O", 0.012, 0.0239, 0.7811], ["Ga", 0.5854, 0.9313, 0.8423], ["Si", 0.3754, 0.0505, 0.8842], ["O", 0.9185, 0.1554, 0.9774], ["O", 0.5124, 0.8098, 0.927], ["O", 0.7614, 0.1015, 0.4902], ["Si", 0.3581, 0.8168, 0.6049], ["O", 0.0909, 0.976, 0.9688], ["O", 0.6303, 0.4991, 0.4415], ["Ga", 0.4657, 0.8788, 0.2133], ["Ga", 0.6523, 0.0723, 0.197], ["Ga", 0.501, 0.4967, 0.766], ["O", 0.7932, 0.7404, 0.2339], ["O", 0.6537, 0.2054, 0.8489], ["O", 0.1592, 0.5308, 0.8971], ["O", 0.4921, 0.8285, 0.5756], ["O", 0.7341, 0.9811, 0.8611], ["O", 0.2702, 0.1148, 0.8276], ["O", 0.612, 0.9213, 0.1607], ["Ga", 0.9514, 0.8545, 0.5102], ["Ga", 0.0554, 0.8685, 0.8406], ["O", 0.0309, 0.2294, 0.3489], ["Ga", 0.8442, 0.4978, 0.7483], ["Si", 0.1034, 0.7824, 0.2948], ["O", 0.1797, 0.5853, 0.6404], ["O", 0.8659, 0.5762, 0.8961], ["O", 0.3275, 0.9307, 0.9402], ["Si", 0.7152, 0.2282, 0.5145], ["O", 0.7858, 0.0608, 0.27], ["O", 0.4011, 0.7886, 0.1103], ["O", 0.1416, 0.7732, 0.7423], ["O", 0.4302, 0.3578, 0.3161], ["O", 0.6828, 0.7125, 0.5031], ["O", 0.588, 0.6182, 0.8248], ["O", 0.1923, 0.1327, 0.5977], ["O", 0.8893, 0.5751, 0.1184], ["Ga", 0.5244, 0.4808, 0.3364], ["Ga", 0.3108, 0.4408, 0.2449], ["Ga", 0.7474, 0.8426, 0.1336], ["Si", 0.6092, 0.4519, 0.0848], ["O", 0.3266, 0.4696, 0.0981], ["O", 0.2288, 0.9915, 0.4136], ["O", 0.0856, 0.2412, 0.1308], ["O", 0.3626, 0.5285, 0.8239], ["O", 0.7974, 0.3065, 0.4265], ["O", 0.4703, 0.0114, 0.7905], ["O", 0.3897, 0.5616, 0.3266], ["Ga", 0.5399, 0.7235, 0.7079], ["Ga", 0.9589, 0.29, 0.4657], ["O", 0.8676, 0.9097, 0.3992], ["O", 0.9046, 0.804, 0.8046], ["Ga", 0.5999, 0.6782, 0.9661], ["Si", 0.6639, 0.3041, 0.7567], ["Ga", 0.0159, 0.9018, 0.0848], ["Si", 0.6599, 0.5835, 0.5412], ["Si", 0.1321, 0.2548, 0.2606], ["Si", 0.8872, 0.6415, 0.2413], ["O", 0.6055, 0.2055, 0.262], ["O", 0.5487, 0.5855, 0.6262]]}, "structure_after_r2scan": {"lattice_angstrom": [[11.682, 0.095, -0.034], [0.095, 11.792, 0.024], [-0.034, 0.024, 11.867]], "sites_fractional": [["O", 0.5379, 0.3496, 0.0324], ["O", 0.2983, 0.704, 0.9369], ["O", 0.475, 0.7873, 0.3401], ["O", 0.8591, 0.5625, 0.3526], ["Ga", 0.3012, 0.541, 0.9743], ["O", 0.0189, 0.7729, 0.9892], ["O", 0.731, 0.4527, 0.0235], ["Ga", 0.7983, 0.0602, 0.9792], ["Ga", 0.562, 0.211, 0.9727], ["Si", 0.7692, 0.0002, 0.3895], ["O", 0.5879, 0.2599, 0.4844], ["O", 0.173, 0.39, 0.2859], ["O", 0.0651, 0.967, 0.5612], ["Ga", 0.7956, 0.8924, 0.7443], ["O", 0.2424, 0.1758, 0.2769], ["Ga", 0.0603, 0.1126, 0.9018], ["O", 0.0073, 0.6928, 0.2555], ["Si", 0.3773, 0.8087, 0.9809], ["O", 0.2862, 0.9309, 0.6149], ["Ga", 0.2477, 0.6455, 0.7832], ["O", 0.6503, 0.8318, 0.7379], ["O", 0.8561, 0.9368, 0.0692], ["O", 0.2211, 0.3584, 0.6835], ["Ga", 0.9094, 0.5722, 0.4954], ["O", 0.55, 0.5762, 0.0647], ["O", 0.3784, 0.743, 0.7199], ["Ga", 0.5867, 0.8209, 0.4466], ["O", 0.7348, 0.7535, 0.9985], ["O", 0.8369, 0.3152, 0.1771], ["O", 0.0055, 0.4439, 0.5131], ["Ga", 0.492, 0.2244, 0.3723], ["Ga", 0.2068, 0.2146, 0.726], ["O", 0.3674, 0.9962, 0.2285], ["O", 0.225, 0.736, 0.2723], ["Ga", 0.0706, 0.4074, 0.8761], ["Ga", 0.7298, 0.3117, 0.2789], ["O", 0.4097, 0.108, 0.413], ["O", 0.098, 0.2545, 0.8491], ["Ga", 0.3424, 0.7054, 0.3625], ["O", 0.5427, 0.3588, 0.727], ["Si", 0.8585, 0.4954, 0.0162], ["O", 0.0868, 0.7943, 0.4356], ["O", 0.7491, 0.3977, 0.803], ["O", 0.0715, 0.8995, 0.2247], ["Si", 0.1971, 0.012, 0.5431], ["O", 0.6402, 0.9501, 0.3933], ["Si", 0.3097, 0.0676, 0.3288], ["O", 0.8604, 0.9462, 0.6201], ["Ga", 0.9652, 0.0684, 0.6369], ["O", 0.963, 0.6997, 0.5716], ["Ga", 0.8806, 0.7269, 0.9384], ["Ga", 0.9454, 0.2636, 0.0889], ["O", 0.9564, 0.3977, 0.9917], ["O", 0.9626, 0.2142, 0.5996], ["O", 0.6315, 0.4382, 0.2238], ["O", 0.4329, 0.1292, 0.9787], ["Ga", 0.1095, 0.4489, 0.6337], ["Ga", 0.1281, 0.7187, 0.5807], ["O", 0.2942, 0.7359, 0.5122], ["O", 0.7317, 0.2463, 0.6464], ["O", 0.7851, 0.5439, 0.6031], ["O", 0.6752, 0.1233, 0.0514], ["O", 0.9937, 0.4583, 0.745], ["O", 0.0095, 0.0239, 0.7811], ["Ga", 0.584, 0.9308, 0.8432], ["Si", 0.37, 0.0503, 0.8875], ["O", 0.9212, 0.1536, 0.9785], ["O", 0.5118, 0.808, 0.9255], ["O", 0.7671, 0.1009, 0.4841], ["Si", 0.3598, 0.8169, 0.6027], ["O", 0.0913, 0.9729, 0.9676], ["O", 0.6299, 0.4957, 0.4427], ["Ga", 0.4628, 0.8786, 0.2109], ["Ga", 0.6523, 0.0738, 0.1951], ["Ga", 0.5055, 0.499, 0.764], ["O", 0.7808, 0.7368, 0.2336], ["O", 0.6506, 0.2031, 0.8476], ["O", 0.1617, 0.53, 0.8972], ["O", 0.4944, 0.829, 0.5737], ["O", 0.7338, 0.9814, 0.8616], ["O", 0.2579, 0.1079, 0.8295], ["O", 0.6083, 0.924, 0.159], ["Ga", 0.9515, 0.8558, 0.513], ["Ga", 0.0559, 0.8678, 0.8409], ["O", 0.0327, 0.2321, 0.3525], ["Ga", 0.8434, 0.4985, 0.7504], ["Si", 0.0994, 0.7856, 0.2969], ["O", 0.1844, 0.5858, 0.6419], ["O", 0.8636, 0.5755, 0.8988], ["O", 0.3269, 0.9315, 0.9469], ["Si", 0.7163, 0.2261, 0.5137], ["O", 0.788, 0.054, 0.2656], ["O", 0.4042, 0.7829, 0.11], ["O", 0.1432, 0.775, 0.7411], ["O", 0.4274, 0.356, 0.3185], ["O", 0.6838, 0.7103, 0.4989], ["O", 0.596, 0.6175, 0.8223], ["O", 0.1973, 0.136, 0.5948], ["O", 0.888, 0.5745, 0.1218], ["Ga", 0.5232, 0.4777, 0.3375], ["Ga", 0.3085, 0.4429, 0.2457], ["Ga", 0.7453, 0.8435, 0.1321], ["Si", 0.6076, 0.4515, 0.0847], ["O", 0.3279, 0.4693, 0.0996], ["O", 0.2247, 0.9964, 0.4106], ["O", 0.0886, 0.2399, 0.135], ["O", 0.3676, 0.5307, 0.8259], ["O", 0.7975, 0.3077, 0.4283], ["O", 0.4657, 0.0121, 0.7941], ["O", 0.3889, 0.562, 0.3263], ["Ga", 0.5427, 0.7244, 0.7071], ["Ga", 0.9605, 0.2934, 0.4689], ["O", 0.8641, 0.9017, 0.3998], ["O", 0.9063, 0.8027, 0.8057], ["Ga", 0.6023, 0.6764, 0.964], ["Si", 0.6666, 0.3004, 0.755], ["Ga", 0.0174, 0.8999, 0.0841], ["Si", 0.6596, 0.5826, 0.5395], ["Si", 0.1325, 0.2607, 0.2639], ["Si", 0.8814, 0.6418, 0.2437], ["O", 0.6082, 0.2062, 0.2634], ["O", 0.5485, 0.5874, 0.6246]]}, "run_times": ["r²SCAN and HSE06 on the channel's crystal in our DFT code (8 atoms): 279 s on 16 vCPUs (AMD EPYC).", "melt, quench and vibrations of the glass with PET-MAD, 6 runs (122 atoms): 1,129 to 1,487 s each on 4 vCPUs (Intel Xeon).", "r²SCAN relaxation of the glass in our DFT code, 6 runs (122 atoms): 143 to 1,063 s each on 16 vCPUs (AMD EPYC, Intel Xeon).", "levels of the glass in our DFT code, once with HSE06 and twice with dielectric-dependent PBE0, 6 runs (122 atoms): 358 to 1,308 s each on 16 vCPUs (AMD EPYC, Intel Xeon).", "melt and quench of the insulator on the channel with PET-MAD, 10 runs (267 atoms): 806 to 2,492 s each on 16 vCPUs (AMD EPYC, Intel Xeon).", "r²SCAN relaxation of the stack in our DFT code, 10 runs (267 atoms): 362 to 891 s each on 16 vCPUs (AMD EPYC, Intel Xeon)."]}